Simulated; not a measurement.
{"formula": "NiSO4", "space_group": "Pmn2_1", "property": "effective masses", "method": {"name": "r²SCAN+U without spin–orbit coupling or phonons, as the bare bands' conductivity masses, averaged over each edge's carriers at 300 K", "program": "The DFT code and BoltzTraP2 26.3.1"}, "notes": ["A carrier's mass is the harmonic mean over directions.", "The distance to the next band is the least at one k-point, among the states within 0.1 eV of the edge.", "The moments are held in their order, which a real crystal may have lost at 300 K. Another order, even of nearly the same energy, can halve or double a heavy mass.", "Values are capped at 50 mₑ. A heavier mass is only rough, and the interpolation's noise can make it far too light.", "These masses can depend strongly on the U, and with the same U two codes differed by a quarter in one of our tests. Real carriers in such a crystal may hop as small polarons, which are left out.", "The remaining notes are on the crystal's structure and ground state.", "In our tests on oxides of divalent Mn or Ni, the gap in r²SCAN with a U was mostly too narrow, by up to 1.8 eV.", "r²SCAN+U can choose the wrong magnetic order, or give one to a crystal that really has none."], "caution": "Some of these results are doubtful; see the notes after them.", "values": {"electron_mass_mₑ": 13, "electron_masses_by_direction_mₑ": {"along a": 5.1, "along c": 36, "along b": "over 50"}, "electron_density_of_states_mass_mₑ": 22, "effective_density_of_conduction_states_at_300_K_per_cm3": 2.6e+21, "distance_to_the_next_conduction_band_of_its_spin_eV": 0.0, "hole_mass_mₑ": 11, "hole_masses_by_direction_mₑ": {"along a": 7.2, "along c": 10, "along b": 27}, "hole_density_of_states_mass_mₑ": 11, "effective_density_of_valence_states_at_300_K_per_cm3": 9.4e+20, "distance_to_the_next_valence_band_of_its_spin_eV": 0.0}, "structure": {"cell": {"a": 5.761, "b": 4.707, "c": 4.63}, "sites": [["Ni", "2a", 0, 0.0564, 0], ["S", "2a", 0, 0.6605, 0.4206], ["O", "2a", 0, 0.3658, 0.3295], ["O", "2a", 0, 0.6925, 0.734], ["O", "4b", 0.204, 0.8164, 0.2895]], "relaxed_in": "r²SCAN+U (U = 2.4 eV on Ni)", "starting_structure": "a calculated one from the Open Quantum Materials Database"}, "ground_state": {"method": "r²SCAN+U", "program": "dft", "energy_above_hull_meV_per_atom": 49, "magnetic_order": "antiferromagnetic"}, "notes_on_the_results": {"notes": ["Electrons: 5.07 mₑ along a, 35.6 along c and 210 along b, with a harmonic mean of 13.0. Their density-of-states mass, with all bands and valleys, is 22.2 mₑ. Two bands of one spin meet at the edge, to within 5 meV.", "The magnetic cell is twice as large as the crystal's primitive cell. That folds the bands, so the next band can be the same one, brought from another wavevector.", "The remaining notes are on the crystal's structure and ground state.", "The crystal lies 49 meV per atom above another structure of this formula, a measured one (COD 2310561) in space group Cmcm."], "on_the_method": {"known_error": "We have no test on magnets or on bands as narrow as its electrons' and holes', whose masses depend strongly on the functional and the U, and whose real carriers often hop as small polarons."}}, "run_times": {"this_property": ["r²SCAN+U single point with band energies, 6 runs (24 atoms, 150 k-points, spin-polarised): from 25 s (bands at 1 k-point) to 1.9 min (bands at 320 k-points) on 16 vCPUs (AMD EPYC), summing to 7.2 min.", "BoltzTraP2, band interpolation and Boltzmann transport (24 atoms, 24 bands, 430 irreducible k-points): 8 s on 4 vCPUs (AMD EPYC).", "Together these used 1.9 vCPU-hours."]}}